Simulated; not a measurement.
{"molecule": "AsEt3", "what": "How triethylarsine ionises, takes up an electron and breaks into ions, in the gas", "formula": "C6H15As", "ligands": {"Et": "ethyl"}, "about": "Each species is calculated as one molecule in vacuum, in its lowest form found. Molecules are chosen to fill series, and some have never been made.", "series": ["The ions of MEt3, in the gas", "The ions of AsX3, in the gas", "The ions of AsH₃₋ₙEtₙ, in the gas", "The ions of AsEtₙ, in the gas", "Ions by the loss of Et from MEt3, in the gas", "Ions by the loss of X from AsX3, in the gas", "Ions by the loss of Et from AsEtₙ, in the gas"], "method": {"program": "PySCF 2.15.1, with density fitting. Our own code converges most of its orbitals, by direct minimisation, moves the atoms, and does some of its sums in a faster order.", "structures": "Relaxed in ωB97X-D3(BJ) and def2-TZVP (def2-SVP on C and H past 12 atoms), with core potentials beyond Kr, and with diffuse s and p functions for an anion. Differences of its forces gave the harmonic vibrations. Hirshfeld's charges and spins rest on spherical, spin-restricted Hartree–Fock atoms in their ground configurations, with fractional fillings.", "search": "A neutral's shapes, conformers and spins were searched with the learned potential OrbMol-v2, and then with DFT. Each ion was relaxed in its likely spins, first in def2-SVP, from the neutral's structure, from forms that the potential proposed and, with up to 8 atoms, from stretched and bent ones. It's the lowest form that any start reached, even if its bonds changed. Other isomers weren't searched for, and may lie lower. For AsEt2⁺, a low form with other bonds that the search had passed over was then tried in ωB97M-V. Whatever its spin, such a further form is given only if, with the shared terms, it's over 0.05 eV below the first in ωB97M-V, and below it in another functional too.", "energies": "Differences of single points on those structures, with all electrons and scalar relativity (X2C), in x2c-TZVPPall with diffuse s, p and d functions (on H, x2c-TZVPall with a diffuse s). Each electronic state is the lowest found in ωB97X-D3(BJ), and the other methods start from it. Open shells are unrestricted, and so is a singlet where that was found to lower it. The main method is ωB97M-V, whose VV10 term is added after convergence, and B2GP-PLYP is a double hybrid. Each species has the spin that is lowest in ωB97M-V, unless all three other functionals put another lower. PBE0, and r²SCAN more so, tend to spread a hole or an extra electron too widely, which makes such ions too stable. An anion counts only if it holds its electron, in ωB97M-V and at its own structure, since the energy of one that doesn't depends on the basis.", "CCSD(T)": "On BHandHLYP's determinant of the same state, in x2c-QZVPPall with diffuse s to f functions (on H, x2c-TZVPPall with diffuse s and p). The empty orbitals are cut to the natural ones with fillings over about 10⁻⁴, and MP2 adds the rest. The valence is correlated, with the outer core of groups 1 to 12 and the filled d shell of groups 13 and 14. It isn't extrapolated to a complete basis.", "shared_terms": "Every method's value includes the same spin–orbit shift, from two-component X2C with Boettger's screening, in a split-valence basis, with 30% exact and 70% non-collinear Slater exchange, whose spin part is scaled where a transition metal's spin would otherwise change. In tests that scaling itself lowered a state by up to 0.14 eV (2% of an ionisation energy), and which states had it isn't recorded. The shift can also miss much of a degenerate level's lowering, which matters most in small radicals of heavy metals. Adiabatic values and thresholds are for 0 K, with the same unscaled zero-point energies. Vertical ones have none. An affinity is positive where the anion lies below the neutral.", "neutrals_whose_search_was_refined_in_PBE0-D3(BJ)_in_dft": ["AsEt3", "AsEt2", "C2H5"]}, "checks_against_measurements": ["On 58 measured vertical ionisation energies of main-group molecules (all closed-shell, and mostly halides, hydrides and organics), ωB97M-V is off by a mean of 0.14 eV (1.3%), which passes the limit of 3% that was set beforehand, as do its trends. Its mean signed error is -0.7%, and its largest is 0.64 eV. Its differences between related molecules are 8% off, and 123 of the 123 that are clearly not zero have the right sign. The other methods' mean errors are PBE0-D3(BJ) 2.6% on 58, r²SCAN-D4 3.9% on 58, B2GP-PLYP-D3(BJ) 1.5% on 58, CCSD(T) 0.8% on 57.", "On 34 measured adiabatic ionisation energies of main-group molecules (mostly small hydrides, halides and alkyls, and none of Ga, In, Sn or Zn), ωB97M-V is off by a mean of 0.16 eV (1.6%), which passes the limit of 3% that was set beforehand, as do its trends. Its mean signed error is -1.5%, and its largest is 0.49 eV. Its differences between related molecules are 6% off, and 62 of the 63 that are clearly not zero have the right sign. The other methods' mean errors are PBE0-D3(BJ) 2.0% on 52, r²SCAN-D4 2.6% on 52, B2GP-PLYP-D3(BJ) 1.4% on 52, CCSD(T) 0.7% on 52. Cases that ωB97M-V was probably fitted to don't count for it.", "On 16 measured thresholds of dissociative ionisation (of halomethanes, three hydrides and three carbonyls), ωB97M-V is off by a mean of 0.25 eV (2.1%), which passes the limit of 3% that was set beforehand, as do its trends. It had no case like this one, so this counts as unchecked.", "Vertical affinities and the other thresholds have no check of their own."], "check_of_the_search": "120 of these molecules, of up to 25 atoms, were drawn at random and calculated again from other starts, with twice the search. Of 63 main-group ones, 59 kept their ionisation energies and adiabatic affinity within 0.05 eV (about 0.5% of an ionisation energy), and in 1 a value changed by over 0.2 eV or only one search found the ion. Of 57 with a transition metal, 54 kept their ionisation energies and adiabatic affinity within 0.05 eV (about 0.5% of an ionisation energy), and in none a value changed by over 0.2 eV or only one search found the ion.", "check_in_a_second_code": "Psi4 1.11 repeated ωB97M-V's single points for 56 small molecules drawn at random, from its own first guess and with no search for the electronic state. Of 99 adiabatic ionisation energies and affinities, 88 agree within 0.02 eV (about 0.2% of an ionisation energy, or 1% of an affinity), and 9 differ by over 0.1 eV. In 8 of those Psi4's total energies are the higher, as they would be if it stopped in a higher state. The median difference is 0.3 meV. ", "ionisation": {"vertical_ionisation_energy": {"eV": {"ωB97M-V": 8.29, "PBE0-D3(BJ)": 8.18, "r²SCAN-D4": 8.17, "B2GP-PLYP-D3(BJ)": 8.28, "CCSD(T)": 8.37}, "agreement": "They agree on its sign, and span 0.20 eV (2% of ωB97M-V's).", "of_which_eV": {"spin–orbit": 0.0}}, "adiabatic_ionisation_energy": {"eV": {"ωB97M-V": 7.65, "PBE0-D3(BJ)": 7.51, "r²SCAN-D4": 7.52, "B2GP-PLYP-D3(BJ)": 7.6, "CCSD(T)": 7.71}, "agreement": "They agree on its sign, and span 0.20 eV (3% of ωB97M-V's).", "of_which_eV": {"zero-point": 0.01, "spin–orbit": 0.0}}, "the_ion's_relaxation_from_the_neutral's_structure_in_ωB97M-V_eV": -0.66, "the_orbital_that_is_emptied_in_ωB97M-V": {"percent_on": {"As 4p": 61, "C 2p": 15, "As 4s": 12, "H 1s": 10}, "rms_radius_Å": 1.8, "without_that_electron_it_is_a": "doublet"}}, "attachment": {"notes": ["At the neutral's structure, AsEt3⁻ isn't bound in these calculations, so no vertical affinity is given.", "No form of AsEt3⁻ was found that holds its electron and lies less than 1 eV above AsEt3, in ωB97X-D3(BJ) and without zero-point energy."]}, "breaking": {"a_threshold_is": "The least energy that an electron has to bring, for two parts at rest in their lowest forms. An ion can appear later than that, since no barrier or rate of breaking is calculated, and attachment happens only at the molecule's resonances, which aren't calculated either. A negative threshold means that the step gives out energy. To break a bond into neutrals or an ion pair, an electron usually has to excite the molecule first, which can take several eV more than the energy given. Only the breaks that are listed were calculated, and another, such as one within a ligand or the loss of H2 or HX, may need less.", "breaks": [{"parts": [{"species": "AsEt2", "name": "diethylarsenic", "spins": {"AsEt2": "doublet", "AsEt2⁺": "singlet", "AsEt2⁻": "singlet"}, "in_ωB97M-V_eV": {"adiabatic ionisation energy": 7.35, "adiabatic electron affinity": 0.8}}, {"species": "C2H5", "name": "ethyl radical", "spins": {"C2H5": "doublet", "C2H5⁺": "singlet", "C2H5⁻": "singlet"}, "in_ωB97M-V_eV": {"adiabatic ionisation energy": 7.99, "adiabatic electron affinity": -0.24}}], "thresholds": [{"bond dissociation energy at 0 K": "AsEt3 → AsEt2 + C2H5", "eV": {"ωB97M-V": 2.63, "PBE0-D3(BJ)": 2.55, "r²SCAN-D4": 2.38, "B2GP-PLYP-D3(BJ)": 2.59, "CCSD(T)": 2.66}, "agreement": "They agree on its sign, and span 0.28 eV (11% of ωB97M-V's).", "of_which_eV": {"zero-point": -0.21, "spin–orbit": 0.0}}, {"dissociative ionisation": "e⁻ + AsEt3 → AsEt2⁺ + C2H5 + 2 e⁻", "eV": {"ωB97M-V": 9.98, "PBE0-D3(BJ)": 9.92, "r²SCAN-D4": 9.82, "B2GP-PLYP-D3(BJ)": 10.02, "CCSD(T)": 10.13}, "agreement": "They agree on its sign, and span 0.31 eV (3% of ωB97M-V's).", "of_which_eV": {"zero-point": -0.22, "spin–orbit": 0.0}, "dissociation_energy_of_AsEt3⁺_into_these_in_ωB97M-V_eV": 2.34}, {"dissociative ionisation": "e⁻ + AsEt3 → AsEt2 + C2H5⁺ + 2 e⁻", "eV": {"ωB97M-V": 10.62, "PBE0-D3(BJ)": 10.72, "r²SCAN-D4": 10.66, "B2GP-PLYP-D3(BJ)": 10.68, "CCSD(T)": 10.75}, "agreement": "They agree on its sign, and span 0.13 eV (1% of ωB97M-V's).", "of_which_eV": {"zero-point": -0.18, "spin–orbit": 0.0}, "dissociation_energy_of_AsEt3⁺_into_these_in_ωB97M-V_eV": 2.98}, {"dissociative attachment": "e⁻ + AsEt3 → AsEt2⁻ + C2H5", "eV": {"ωB97M-V": 1.83, "PBE0-D3(BJ)": 1.82, "r²SCAN-D4": 1.64, "B2GP-PLYP-D3(BJ)": 1.83, "CCSD(T)": 1.78}, "agreement": "They agree on its sign, and span 0.19 eV (10% of ωB97M-V's).", "of_which_eV": {"zero-point": -0.25, "spin–orbit": 0.0}}, {"dissociative attachment": "e⁻ + AsEt3 → AsEt2 + C2H5⁻", "eV": {"ωB97M-V": 2.87, "PBE0-D3(BJ)": 2.94, "r²SCAN-D4": 2.82, "B2GP-PLYP-D3(BJ)": 2.93, "CCSD(T)": 2.89}, "agreement": "They agree on its sign, and span 0.12 eV (4% of ωB97M-V's).", "of_which_eV": {"zero-point": -0.25, "spin–orbit": 0.0}}, {"ion pair": "e⁻ + AsEt3 → AsEt2⁻ + C2H5⁺ + e⁻", "eV": {"ωB97M-V": 9.83, "PBE0-D3(BJ)": 9.99, "r²SCAN-D4": 9.92, "B2GP-PLYP-D3(BJ)": 9.92, "CCSD(T)": 9.87}, "agreement": "They agree on its sign, and span 0.16 eV (2% of ωB97M-V's).", "of_which_eV": {"zero-point": -0.21, "spin–orbit": 0.0}}]}], "notes": ["In ωB97M-V the lowest dissociative ionisation here is e⁻ + AsEt3 → AsEt2⁺ + C2H5 + 2 e⁻, at 9.98 eV. It's the lowest in the other methods too.", "In ωB97M-V the lowest dissociative attachment here is e⁻ + AsEt3 → AsEt2⁻ + C2H5, at 1.83 eV. It's the lowest in the other methods too."]}, "structures": [{"species": "AsEt3", "spin": "singlet", "in_ωB97X-D3(BJ)": {"parts": [{"part": "As", "count": 1, "Hirshfeld_charge_e": 0.15}, {"part": "Et", "count": 3, "distances_Å": {"As–C": 1.964}, "Hirshfeld_charge_e": -0.05}], "angles_degrees": {"C–As–C": [97]}, "zero_point_energy_eV": 5.409, "atoms_Å": "As 0.000 0.000 0.000; C 1.725 -0.843 -2.190; C 1.212 -1.306 -0.827; H 0.900 -0.708 -2.907; H 2.425 -1.573 -2.628; H 2.252 0.121 -2.110; H 0.687 -2.273 -0.905; H 2.054 -1.450 -0.131; C 0.638 -1.034 2.647; C -0.463 -1.057 1.589; H 1.576 -1.468 2.264; H 0.353 -1.609 3.543; H 0.861 -0.003 2.967; H -1.394 -0.633 1.998; H -0.690 -2.089 1.272; C -2.822 0.366 -0.620; C -1.595 -0.430 -1.062; H -3.091 0.145 0.426; H -3.701 0.135 -1.242; H -2.638 1.451 -0.689; H -1.779 -1.515 -0.998; H -1.353 -0.205 -2.113"}}, {"species": "AsEt3⁺", "spin": "doublet", "⟨S²⟩_in_ωB97M-V": 0.75, "starts_relaxed": {"by the learned potential": 28, "by DFT": 3}, "in_ωB97X-D3(BJ)": {"parts": [{"part": "As", "count": 1, "Hirshfeld_charge_e": 0.5, "Hirshfeld_spin": 0.71}, {"part": "Et", "count": 3, "distances_Å": {"As–C": 1.925}, "Hirshfeld_charge_e": 0.17, "Hirshfeld_spin": 0.1}], "angles_degrees": {"C–As–C": [111]}, "zero_point_energy_eV": 5.42, "atoms_Å": "As 0.000 0.000 0.000; C -1.287 -0.630 2.460; C -0.397 0.448 1.829; H -2.251 -0.726 1.938; H -0.796 -1.614 2.473; H -1.501 -0.353 3.504; H 0.565 0.553 2.351; H -0.881 1.436 1.820; C -2.503 1.146 -0.883; C -1.603 -0.074 -1.065; H -3.394 1.043 -1.518; H -2.848 1.249 0.157; H -1.991 2.075 -1.174; H -1.281 -0.207 -2.109; H -2.101 -1.012 -0.758; C 2.175 -1.711 0.833; C 0.981 -1.653 -0.116; H 2.692 -2.674 0.714; H 1.866 -1.630 1.886; H 2.903 -0.914 0.621; H 0.235 -2.439 0.099; H 1.276 -1.769 -1.171"}}], "run_times": ["ωB97X-D3(BJ) relaxations of a neutral species, with its vibrations, and its single points in four functionals and with spin–orbit coupling, and its ions at that structure, its Hartree–Fock orbitals and its dipole in small fields, in PySCF (22 atoms): 638 s on 8 vCPUs (Intel Xeon).", "CCSD(T) in a quadruple-zeta basis, in PySCF, 3 runs (22 atoms): 826 to 13,420 s each on 16 vCPUs (AMD EPYC).", "search over the ions' shapes, conformers and spins, with the learned potential OrbMol-v2, 3 runs (7 to 22 atoms): 40 to 93 s each on 4 vCPUs (AMD EPYC).", "ωB97X-D3(BJ) relaxations of a cation, with its vibrations, and its single points in four functionals and with spin–orbit coupling, in PySCF (22 atoms): 824 s on 8 vCPUs (Intel Xeon).", "ωB97X-D3(BJ) relaxations of an anion, in PySCF (22 atoms): 416 s on 8 vCPUs (AMD EPYC).", "ωB97X-D3(BJ) relaxations of a neutral species, with its vibrations, and its single points in four functionals and with spin–orbit coupling, and its ions at that structure, its Hartree–Fock orbitals and its dipole in small fields, in PySCF, 2 runs (7 to 15 atoms): 108 to 901 s each on 4 vCPUs (AMD EPYC).", "CCSD(T) in a quadruple-zeta basis, in PySCF, 6 runs (15 atoms): 181 to 1,000 s each on 8 vCPUs (AMD EPYC).", "ωB97X-D3(BJ) relaxations of a cation, with its vibrations, and its single points in four functionals and with spin–orbit coupling, in PySCF, 2 runs (7 to 15 atoms): 83 to 550 s each on 4 vCPUs (AMD EPYC).", "ωB97X-D3(BJ) relaxations of an anion, with its vibrations, and its single points in four functionals and with spin–orbit coupling, in PySCF, 2 runs (7 to 15 atoms): 101 to 587 s each on 4 vCPUs (AMD EPYC, Intel Xeon).", "ωB97X-D3(BJ) relaxations of a cation, with a single point in ωB97M-V, in PySCF (15 atoms): 33 s on 4 vCPUs (AMD EPYC).", "CCSD(T) in a quadruple-zeta basis, in PySCF, 3 runs (7 atoms): 15 to 39 s each on 4 vCPUs (AMD EPYC)."]}